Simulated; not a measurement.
{"formula": "Pr2Ni7P4", "space_group": "Pmn2_1", "property": "Bader charges", "method": {"name": "r²SCAN, with Bader's analysis of the density", "program": "our DFT code", "known_error": "In our tests on ten compounds of lanthanides with 4f in the core, our DFT code's charge on the lanthanide was 0.03 to 0.08 e higher than VASP's, and no other element's differed by more."}, "notes": ["Sites are numbered by element in the order of the structure's list, and are given only where an element's atoms differ by 0.05 e or more.", "A Bader charge is not an oxidation state: in a salt it's usually smaller, and in an alloy it also counts how the atoms share the space.", "Our own script averages the atoms' charges, and gives any maximum of the density on a bond between two like atoms of a non-metal or metalloid to those atoms.", "Electrons between the atoms, as in an electride, count as an atom's unless the density has a maximum there.", "The remaining notes are on the crystal's structure and ground state.", "Pr is calculated as trivalent, with its 4f electrons held in the core, so their moment and levels are left out. Its PAW file is pslibrary's, regenerated with an added f projector that was set by agreement with VASP."], "caution": "The crystal's structure or ground state is in some doubt; see the notes after the results.", "values": {"mean_charges_e": {"Pr": 1.58, "Ni": -0.02, "P": -0.76}, "charges_of_unlike_sites_e": {"Ni1": 0.04, "Ni2": 0.05, "Ni3": -0.04, "Ni4": -0.11, "Ni5": -0.07, "Ni6": 0.04, "Ni7": -0.01, "P1": -0.64, "P2": -0.74, "P3": -1.01, "P4": -0.68}, "mean_basin_volumes_Å3": {"Pr": 18.8, "Ni": 11.8, "P": 15.9}}, "structure": {"cell": {"a": 3.723, "b": 9.253, "c": 10.664}, "sites": [["Pr", "2a", 0, 0.0736, 0], ["Pr", "2a", 0, 0.4277, 0.2027], ["Ni", "2a", 0, 0.0689, 0.6941], ["Ni", "2a", 0, 0.0872, 0.3086], ["Ni", "2a", 0, 0.3148, 0.7763], ["Ni", "2a", 0, 0.4116, 0.514], ["Ni", "2a", 0, 0.6583, 0.4366], ["Ni", "2a", 0, 0.729, 0.8902], ["Ni", "2a", 0, 0.7487, 0.1146], ["P", "2a", 0, 0.179, 0.5045], ["P", "2a", 0, 0.4839, 0.9217], ["P", "2a", 0, 0.8298, 0.7039], ["P", "2a", 0, 0.8383, 0.299]], "relaxed_in": "r²SCAN", "starting_structure": "a measured one from the Crystallography Open Database"}, "ground_state": {"method": "r²SCAN", "program": "our DFT code", "energy_above_hull_meV_per_atom": 1, "magnetic_order_without_4f_moments": "none"}, "notes_on_the_results": {"notes": ["The remaining notes are on the crystal's structure and ground state.", "The crystal's relaxation moved far from the starting structure."]}, "run_times": {"this_property": ["Our DFT code, r²SCAN single point with Bader charges (26 atoms, 240 k-points): 1.8 min on 16 vCPUs (AMD EPYC)."]}}